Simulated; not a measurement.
{"material": "amorphous Si₁O₀.₄₄N₁.₀₄ on GaSb", "family": "amorphous insulators on silicon, germanium and other cubic channels", "design": {"channel": "GaSb", "host": "Si", "guest": null, "share": 0.5, "nitrogen": 0.7}, "what": "one periodic stack of amorphous Si₁O₀.₄₄N₁.₀₄ and GaSb(001), with two interfaces", "formula": "Ga48N88O38Sb40Si79", "method": "A stack is periodic, with two abrupt interfaces on GaSb(001), and has no native oxide, interlayer, hydrogen or fixed charge. Both of the channel's faces end in Ga. The insulator has just enough extra anions to take the electrons of the faces' cut bonds. The insulator was melted and quenched between the faces by the learned potential PET-MAD, with every mass set to 25 u, under restraints that keep the channel whole, its back bonds free of anions, the anions apart and the film unpolarised. Then r²SCAN relaxed it for up to about eight steps at one k-point, with the channel's inner planes held, and lined up the two sides by the potentials at their atoms. The insulator's edges are medians over 5 cells of the glass alone, which PET-MAD quenched and r²SCAN relaxed. They are from PBE0 with 1/ε∞ of exact exchange, in one snapshot of PET-MAD's zero-point and 300 K vibrations. The channel's edges are HSE06's at r²SCAN's lattice, with the valence edge raised as spin–orbit coupling raises r²SCAN's. The code is our DFT code, but for the channel's lattice and spin–orbit shift and the glass's ε∞, which are VASP's.", "check_against_measurements": {"summary": "This method failed its check, against internal photoemission from one group on 12 channels and photoemission from seven groups on silicon. Between channels, a change in the insulator's conduction edge over the channel's valence edge was 0.68 eV off (root mean square), where 0.5 was allowed and predicting no change gives 0.70. A change of insulator was 0.69 eV off for electrons, against 0.64, and 0.87 for holes, against 0.92. Without silica, both were about twice as far off as predicting no change. Against internal photoemission, the conduction edges of insulators other than silica lay 0.5 eV too low on silicon, on average, and 0.5 eV too high on germanium. Barriers for holes were 0.7 eV too high on average, and Al₂O₃'s and HfO₂'s on silicon 0.9 to 2.3 eV too high. Nine of the alloy channels weren't compared, SiGe among them. The channel's gap, which the barrier for electrons subtracts, is unchecked, as are the density, the permittivity and the bonds.", "properties": {}}, "caveats": ["The potential feels no long-range field, and it sets where the ions near the interface end up, and so the interface's dipole. Melting eight pairs again in r²SCAN moved their mean barriers by up to 0.7 eV, and the standard errors leave that out.", "A stack has a gap if r²SCAN gives it over 0.3 eV at its one k-point. The others are averaged in, and the mean is unsound if they are the majority.", "By our own rule, a cell is partly crystallised if its cations' strongest Bragg peak is over half a perfect crystal's. Glassy ones have 0.15 to 0.4 of it, and some lie between.", "The hybrid's gaps of these glasses can miss those of real films by about 2 eV either way. Silica's is 9.9 eV against a measured 8.9 (Afanas'ev and Stesmans, 2000)."], "this_stack": {"electron_barrier_ev": null, "hole_barrier_ev": null, "r2scan_gap_at_one_k_point_ev": 0.026}, "mean_of_all_stacks": {"electron_barrier_ev": null, "hole_barrier_ev": null, "percent_with_a_gap": 20.0}, "partly_crystallised": false, "strongest_bragg_peak_of_the_cations": 0.15, "mean_atom_of_the_channel_faces": {"bonds_to_insulator_anions": 1.688, "bonds_to_insulator_cations": 0.312, "bonds_along_the_face": 0.0, "share_with_under_four_bonds": 0.438}, "largest_force_left_ev_angstrom": 0.112, "quench_ps": 13.8, "structure_from_learned_potential": {"lattice_angstrom": [[12.272, 0.0, 0.0], [0.0, 12.272, 0.0], [0.0, 0.0, 34.217]], "sites_fractional": [["Ga", 0.1328, 0.9736, 0.4712], ["Ga", 0.2179, 0.2062, 0.4419], ["Ga", 0.9719, 0.4804, 0.4383], ["Ga", 0.2265, 0.7419, 0.4462], ["Ga", 0.5494, 0.0216, 0.4545], ["Ga", 0.7525, 0.2763, 0.4483], ["Ga", 0.5497, 0.5546, 0.4447], ["Ga", 0.7345, 0.7359, 0.4497], ["Sb", 0.123, 0.3654, 0.4012], ["Sb", 0.3914, 0.124, 0.4073], ["Sb", 0.1232, 0.8829, 0.4017], ["Sb", 0.3725, 0.6241, 0.4075], ["Sb", 0.6258, 0.3904, 0.4028], ["Sb", 0.872, 0.1182, 0.4128], ["Sb", 0.6302, 0.877, 0.4031], ["Sb", 0.8654, 0.6292, 0.4014], ["Ga", 0.9849, 0.2371, 0.3611], ["Ga", 0.258, 0.0052, 0.359], ["Ga", 0.9968, 0.7516, 0.3582], ["Ga", 0.2509, 0.4969, 0.3595], ["Ga", 0.4997, 0.2537, 0.3591], ["Ga", 0.7571, 0.0096, 0.3607], ["Ga", 0.4965, 0.7519, 0.3602], ["Ga", 0.7511, 0.5022, 0.3556], ["Sb", 0.125, 0.125, 0.3138], ["Sb", 0.375, 0.375, 0.3138], ["Sb", 0.125, 0.625, 0.3138], ["Sb", 0.375, 0.875, 0.3138], ["Sb", 0.625, 0.125, 0.3138], ["Sb", 0.875, 0.375, 0.3138], ["Sb", 0.625, 0.625, 0.3138], ["Sb", 0.875, 0.875, 0.3138], ["Ga", 0.0, 0.0, 0.269], ["Ga", 0.25, 0.25, 0.269], ["Ga", 0.0, 0.5, 0.269], ["Ga", 0.25, 0.75, 0.269], ["Ga", 0.5, 0.0, 0.269], ["Ga", 0.75, 0.25, 0.269], ["Ga", 0.5, 0.5, 0.269], ["Ga", 0.75, 0.75, 0.269], ["Sb", 0.125, 0.375, 0.2242], ["Sb", 0.375, 0.125, 0.2242], ["Sb", 0.125, 0.875, 0.2242], ["Sb", 0.375, 0.625, 0.2242], ["Sb", 0.625, 0.375, 0.2242], ["Sb", 0.875, 0.125, 0.2242], ["Sb", 0.625, 0.875, 0.2242], ["Sb", 0.875, 0.625, 0.2242], ["Ga", 0.0, 0.25, 0.1793], ["Ga", 0.25, 0.0, 0.1793], ["Ga", 0.0, 0.75, 0.1793], ["Ga", 0.25, 0.5, 0.1793], ["Ga", 0.5, 0.25, 0.1793], ["Ga", 0.75, 0.0, 0.1793], ["Ga", 0.5, 0.75, 0.1793], ["Ga", 0.75, 0.5, 0.1793], ["Sb", 0.125, 0.125, 0.1345], ["Sb", 0.375, 0.375, 0.1345], ["Sb", 0.125, 0.625, 0.1345], ["Sb", 0.375, 0.875, 0.1345], ["Sb", 0.625, 0.125, 0.1345], ["Sb", 0.875, 0.375, 0.1345], ["Sb", 0.625, 0.625, 0.1345], ["Sb", 0.875, 0.875, 0.1345], ["Ga", 0.993, 0.0121, 0.0871], ["Ga", 0.2566, 0.2417, 0.0902], ["Ga", 0.0106, 0.4934, 0.0903], ["Ga", 0.256, 0.7424, 0.086], ["Ga", 0.509, 0.9944, 0.0862], ["Ga", 0.7469, 0.2488, 0.0879], ["Ga", 0.4959, 0.5034, 0.0856], ["Ga", 0.7513, 0.7504, 0.0926], ["Sb", 0.1224, 0.3532, 0.0469], ["Sb", 0.3763, 0.1185, 0.0415], ["Sb", 0.1292, 0.8842, 0.0447], ["Sb", 0.362, 0.6076, 0.0369], ["Sb", 0.63, 0.3806, 0.0402], ["Sb", 0.8485, 0.1133, 0.0403], ["Sb", 0.6352, 0.8545, 0.0419], ["Sb", 0.8773, 0.6246, 0.0518], ["Ga", 0.9376, 0.2874, 0.0086], ["Ga", 0.2284, 0.0222, 0.9941], ["Ga", 0.9733, 0.7749, 0.0106], ["Ga", 0.2461, 0.4272, 0.9895], ["Ga", 0.4579, 0.2878, 0.003], ["Ga", 0.7676, 0.9001, 0.9816], ["Ga", 0.5095, 0.7262, 0.9962], ["Ga", 0.7846, 0.504, 0.9977], ["N", 0.0202, 0.5894, 0.7558], ["Si", 0.9921, 0.3805, 0.6202], ["N", 0.1108, 0.8309, 0.7304], ["N", 0.4447, 0.8659, 0.776], ["N", 0.2155, 0.3618, 0.8753], ["N", 0.1046, 0.2244, 0.7157], ["N", 0.6239, 0.6508, 0.4784], ["O", 0.9739, 0.0548, 0.9435], ["O", 0.8989, 0.2692, 0.7478], ["Si", 0.724, 0.4172, 0.7093], ["N", 0.8673, 0.9179, 0.5444], ["N", 0.8654, 0.6439, 0.6523], ["Si", 0.86, 0.7688, 0.6777], ["N", 0.6303, 0.5095, 0.6856], ["N", 0.7309, 0.5558, 0.9483], ["N", 0.2255, 0.3951, 0.6731], ["N", 0.9845, 0.0654, 0.7522], ["O", 0.1575, 0.8849, 0.6524], ["N", 0.746, 0.0108, 0.9465], ["O", 0.627, 0.8415, 0.527], ["Si", 0.4954, 0.3156, 0.8463], ["N", 0.7981, 0.6266, 0.7886], ["O", 0.1292, 0.1365, 0.9853], ["N", 0.241, 0.7679, 0.5632], ["N", 0.7895, 0.1332, 0.5615], ["Si", 0.6357, 0.0448, 0.9181], ["O", 0.9023, 0.1594, 0.6835], ["N", 0.8145, 0.5226, 0.7155], ["Si", 0.8135, 0.2172, 0.655], ["Si", 0.4432, 0.8386, 0.6654], ["Si", 0.4601, 0.2288, 0.7078], ["Si", 0.692, 0.9534, 0.7616], ["N", 0.1217, 0.577, 0.5559], ["Si", 0.9522, 0.8216, 0.9224], ["Si", 0.6764, 0.1092, 0.8297], ["N", 0.7513, 0.569, 0.8667], ["N", 0.1414, 0.6982, 0.4898], ["Si", 0.0928, 0.9683, 0.7508], ["Si", 0.227, 0.529, 0.6936], ["Si", 0.4124, 0.7845, 0.7377], ["Si", 0.7555, 0.9125, 0.5143], ["Si", 0.4882, 0.4824, 0.6946], ["N", 0.366, 0.2842, 0.826], ["Si", 0.4406, 0.4262, 0.9308], ["O", 0.1659, 0.6463, 0.8051], ["O", 0.9674, 0.706, 0.8982], ["N", 0.6592, 0.2632, 0.4944], ["Si", 0.2257, 0.1487, 0.7212], ["N", 0.153, 0.9702, 0.8717], ["O", 0.4282, 0.2666, 0.5261], ["N", 0.7216, 0.7408, 0.6835], ["N", 0.369, 0.5631, 0.6797], ["N", 0.9945, 0.3154, 0.8672], ["O", 0.6197, 0.1771, 0.926], ["Si", 0.6002, 0.0321, 0.6752], ["Si", 0.1994, 0.4783, 0.5762], ["O", 0.1418, 0.9747, 0.7947], ["N", 0.1585, 0.5828, 0.879], ["O", 0.7625, 0.3241, 0.677], ["Si", 0.6731, 0.1207, 0.5936], ["N", 0.3182, 0.4407, 0.5524], ["Si", 0.8877, 0.2707, 0.899], ["Si", 0.9617, 0.3712, 0.5028], ["N", 0.9213, 0.435, 0.9914], ["N", 0.6766, 0.0283, 0.5051], ["N", 0.6036, 0.2082, 0.5621], ["Si", 0.3868, 0.6052, 0.6329], ["N", 0.6859, 0.3535, 0.753], ["Si", 0.16, 0.6768, 0.5886], ["Si", 0.4078, 0.8965, 0.9466], ["O", 0.0813, 0.851, 0.9331], ["Si", 0.5487, 0.3701, 0.7681], ["Si", 0.0381, 0.8585, 0.6326], ["Si", 0.12, 0.3033, 0.6766], ["Si", 0.0548, 0.1599, 0.9476], ["Si", 0.3655, 0.5435, 0.7684], ["Si", 0.4869, 0.9663, 0.8061], ["O", 0.9689, 0.0431, 0.8292], ["O", 0.6091, 0.0051, 0.5791], ["N", 0.8428, 0.1493, 0.8912], ["O", 0.0726, 0.2995, 0.5029], ["N", 0.3282, 0.1983, 0.6909], ["O", 0.9755, 0.5092, 0.6143], ["Si", 0.5668, 0.9706, 0.5363], ["Si", 0.0551, 0.6094, 0.5144], ["O", 0.5499, 0.1418, 0.6947], ["Si", 0.5416, 0.7218, 0.5093], ["N", 0.8982, 0.2708, 0.6133], ["N", 0.3482, 0.5262, 0.9129], ["N", 0.9733, 0.279, 0.9453], ["Si", 0.3391, 0.3143, 0.6598], ["O", 0.4572, 0.796, 0.4829], ["Si", 0.7531, 0.8824, 0.87], ["Si", 0.9975, 0.6152, 0.6432], ["N", 0.6649, 0.9576, 0.7112], ["Si", 0.9894, 0.9848, 0.5551], ["N", 0.6056, 0.2208, 0.8494], ["O", 0.0423, 0.9448, 0.5949], ["N", 0.159, 0.1183, 0.481], ["Si", 0.0174, 0.5952, 0.8812], ["N", 0.6752, 0.8129, 0.7606], ["Si", 0.2524, 0.6133, 0.8385], ["Si", 0.8815, 0.6088, 0.7474], ["N", 0.5113, 0.9505, 0.6523], ["Si", 0.2039, 0.8886, 0.697], ["O", 0.5464, 0.4012, 0.8142], ["Si", 0.1227, 0.2539, 0.8729], ["Si", 0.8605, 0.0379, 0.917], ["Si", 0.8011, 0.296, 0.7797], ["N", 0.6842, 0.0113, 0.869], ["Si", 0.455, 0.7552, 0.8135], ["N", 0.466, 0.5235, 0.6082], ["Si", 0.2144, 0.4775, 0.9059], ["O", 0.4234, 0.875, 0.5523], ["N", 0.4744, 0.4738, 0.7456], ["N", 0.8199, 0.8275, 0.4823], ["Si", 0.5951, 0.5954, 0.9481], ["N", 0.9128, 0.7281, 0.7225], ["Si", 0.2573, 0.3814, 0.8275], ["Si", 0.7874, 0.4958, 0.9083], ["N", 0.1201, 0.413, 0.8046], ["N", 0.0011, 0.5008, 0.4924], ["N", 0.8575, 0.4025, 0.8073], ["N", 0.1873, 0.0163, 0.7174], ["N", 0.4757, 0.2496, 0.7574], ["O", 0.2685, 0.1759, 0.7653], ["Si", 0.3838, 0.7602, 0.5743], ["N", 0.7075, 0.1231, 0.641], ["O", 0.1416, 0.1691, 0.8367], ["N", 0.8761, 0.9087, 0.8943], ["Si", 0.6959, 0.1615, 0.5256], ["N", 0.1391, 0.4544, 0.9477], ["N", 0.592, 0.6883, 0.8222], ["N", 0.9621, 0.5414, 0.8411], ["O", 0.8941, 0.3239, 0.5395], ["Si", 0.8285, 0.5365, 0.825], ["N", 0.0549, 0.7227, 0.6144], ["O", 0.1359, 0.1787, 0.9113], ["N", 0.4577, 0.6589, 0.5437], ["Si", 0.6406, 0.2777, 0.8955], ["O", 0.7766, 0.8159, 0.8295], ["N", 0.0064, 0.1257, 0.548], ["N", 0.1173, 0.3726, 0.5931], ["N", 0.4689, 0.0072, 0.5022], ["Si", 0.3807, 0.1907, 0.7892], ["Si", 0.0506, 0.7018, 0.7238], ["N", 0.1057, 0.6124, 0.6823], ["N", 0.5129, 0.7672, 0.7023], ["Si", 0.1923, 0.2541, 0.6015], ["N", 0.6127, 0.0261, 0.7941], ["N", 0.3301, 0.8342, 0.6986], ["Si", 0.175, 0.9278, 0.9142], ["N", 0.7909, 0.1671, 0.8026], ["N", 0.4268, 0.7832, 0.9171], ["N", 0.9263, 0.8705, 0.6579], ["Si", 0.9914, 0.4059, 0.8283], ["Si", 0.7089, 0.7351, 0.7986], ["Si", 0.8922, 0.0663, 0.7916], ["Si", 0.7464, 0.6026, 0.68], ["N", 0.2389, 0.5276, 0.7436], ["N", 0.6585, 0.7938, 0.8916], ["O", 0.8156, 0.9675, 0.7773], ["N", 0.3668, 0.3498, 0.965], ["N", 0.4633, 0.3489, 0.6793], ["Si", 0.4505, 0.5155, 0.561], ["O", 0.1353, 0.2083, 0.6405], ["O", 0.9546, 0.6949, 0.5262], ["O", 0.0097, 0.3693, 0.6673], ["Si", 0.3368, 0.2992, 0.5585], ["N", 0.2606, 0.8802, 0.4899], ["Si", 0.1769, 0.8053, 0.52], ["O", 0.5287, 0.4839, 0.9606], ["Si", 0.9288, 0.8188, 0.5146], ["O", 0.4092, 0.0741, 0.8085], ["N", 0.5162, 0.3566, 0.8947], ["N", 0.3282, 0.2831, 0.6101], ["N", 0.8908, 0.8133, 0.9678], ["O", 0.939, 0.502, 0.9159], ["N", 0.3632, 0.6886, 0.8508], ["Si", 0.5573, 0.3047, 0.5303], ["N", 0.2772, 0.9535, 0.946], ["O", 0.4336, 0.8609, 0.991], ["Si", 0.3901, 0.8954, 0.5044], ["Si", 0.8998, 0.213, 0.5675], ["Si", 0.0028, 0.4216, 0.9516], ["O", 0.2457, 0.5825, 0.6102], ["N", 0.7685, 0.3552, 0.9017], ["N", 0.3978, 0.6779, 0.7713], ["Si", 0.4113, 0.6538, 0.8966], ["Si", 0.9727, 0.1787, 0.7239], ["N", 0.5185, 0.9669, 0.9231], ["O", 0.5414, 0.4376, 0.5368], ["N", 0.4847, 0.8763, 0.8445], ["Si", 0.1165, 0.1854, 0.5222], ["N", 0.5465, 0.6093, 0.9003], ["N", 0.4022, 0.7459, 0.6236], ["Si", 0.6398, 0.6638, 0.8689], ["Si", 0.1322, 0.5375, 0.7775], ["N", 0.2212, 0.2126, 0.5541], ["N", 0.3188, 0.5008, 0.8157], ["Si", 0.639, 0.8143, 0.7122], ["Si", 0.1033, 0.0374, 0.8345], ["O", 0.8842, 0.3582, 0.4628], ["Si", 0.5286, 0.8579, 0.8906], ["N", 0.0568, 0.895, 0.5174]]}, "structure_after_r2scan": {"lattice_angstrom": [[12.272, 0.0, 0.0], [0.0, 12.272, 0.0], [0.0, 0.0, 34.217]], "sites_fractional": [["Ga", 0.1365, 0.9675, 0.472], ["Ga", 0.2109, 0.2057, 0.4424], ["Ga", 0.9707, 0.476, 0.439], ["Ga", 0.2317, 0.7364, 0.4471], ["Ga", 0.5228, 0.0148, 0.4496], ["Ga", 0.7533, 0.2723, 0.4494], ["Ga", 0.552, 0.5509, 0.4457], ["Ga", 0.7364, 0.7317, 0.4507], ["Sb", 0.12, 0.3643, 0.4009], ["Sb", 0.3838, 0.1286, 0.4054], ["Sb", 0.1267, 0.8764, 0.4026], ["Sb", 0.3754, 0.6209, 0.4082], ["Sb", 0.6293, 0.3891, 0.4035], ["Sb", 0.8734, 0.1155, 0.4134], ["Sb", 0.6309, 0.8758, 0.4044], ["Sb", 0.866, 0.6262, 0.4021], ["Ga", 0.9833, 0.2349, 0.3604], ["Ga", 0.2553, 0.0018, 0.3585], ["Ga", 0.9966, 0.7506, 0.3584], ["Ga", 0.2513, 0.4965, 0.3597], ["Ga", 0.5025, 0.2565, 0.3587], ["Ga", 0.7565, 0.0085, 0.3607], ["Ga", 0.4973, 0.7519, 0.3606], ["Ga", 0.7512, 0.5021, 0.3554], ["Sb", 0.125, 0.125, 0.3138], ["Sb", 0.375, 0.375, 0.3138], ["Sb", 0.125, 0.625, 0.3138], ["Sb", 0.375, 0.875, 0.3138], ["Sb", 0.625, 0.125, 0.3138], ["Sb", 0.875, 0.375, 0.3138], ["Sb", 0.625, 0.625, 0.3138], ["Sb", 0.875, 0.875, 0.3138], ["Ga", 0.0, 0.0, 0.269], ["Ga", 0.25, 0.25, 0.269], ["Ga", 0.0, 0.5, 0.269], ["Ga", 0.25, 0.75, 0.269], ["Ga", 0.5, 0.0, 0.269], ["Ga", 0.75, 0.25, 0.269], ["Ga", 0.5, 0.5, 0.269], ["Ga", 0.75, 0.75, 0.269], ["Sb", 0.125, 0.375, 0.2242], ["Sb", 0.375, 0.125, 0.2242], ["Sb", 0.125, 0.875, 0.2242], ["Sb", 0.375, 0.625, 0.2242], ["Sb", 0.625, 0.375, 0.2242], ["Sb", 0.875, 0.125, 0.2242], ["Sb", 0.625, 0.875, 0.2242], ["Sb", 0.875, 0.625, 0.2242], ["Ga", 0.0, 0.25, 0.1793], ["Ga", 0.25, 0.0, 0.1793], ["Ga", 0.0, 0.75, 0.1793], ["Ga", 0.25, 0.5, 0.1793], ["Ga", 0.5, 0.25, 0.1793], ["Ga", 0.75, 0.0, 0.1793], ["Ga", 0.5, 0.75, 0.1793], ["Ga", 0.75, 0.5, 0.1793], ["Sb", 0.125, 0.125, 0.1345], ["Sb", 0.375, 0.375, 0.1345], ["Sb", 0.125, 0.625, 0.1345], ["Sb", 0.375, 0.875, 0.1345], ["Sb", 0.625, 0.125, 0.1345], ["Sb", 0.875, 0.375, 0.1345], ["Sb", 0.625, 0.625, 0.1345], ["Sb", 0.875, 0.875, 0.1345], ["Ga", 0.9959, 0.0069, 0.0874], ["Ga", 0.2601, 0.2376, 0.0901], ["Ga", 0.0124, 0.4908, 0.0903], ["Ga", 0.258, 0.7404, 0.0862], ["Ga", 0.5112, 0.9918, 0.0861], ["Ga", 0.7467, 0.2484, 0.0881], ["Ga", 0.4965, 0.5025, 0.0856], ["Ga", 0.7541, 0.7476, 0.093], ["Sb", 0.1218, 0.3467, 0.0474], ["Sb", 0.3784, 0.1137, 0.0412], ["Sb", 0.1323, 0.8817, 0.0448], ["Sb", 0.3601, 0.6031, 0.0369], ["Sb", 0.6314, 0.3802, 0.0403], ["Sb", 0.8496, 0.1103, 0.0413], ["Sb", 0.6381, 0.8525, 0.0425], ["Sb", 0.8789, 0.6209, 0.0521], ["Ga", 0.9372, 0.2814, 0.0081], ["Ga", 0.2299, 0.0191, 0.9944], ["Ga", 0.9771, 0.7707, 0.0118], ["Ga", 0.2427, 0.4131, 0.9887], ["Ga", 0.4606, 0.2842, 0.0041], ["Ga", 0.7688, 0.8913, 0.9822], ["Ga", 0.5136, 0.7211, 0.9977], ["Ga", 0.7867, 0.5013, 0.9982], ["N", 0.0211, 0.5813, 0.7562], ["Si", 0.9952, 0.3731, 0.6208], ["N", 0.1125, 0.8223, 0.731], ["N", 0.4451, 0.8557, 0.7774], ["N", 0.2152, 0.3537, 0.876], ["N", 0.106, 0.2159, 0.7162], ["N", 0.6267, 0.646, 0.4792], ["O", 0.9726, 0.0473, 0.9456], ["O", 0.9012, 0.2613, 0.7487], ["Si", 0.7249, 0.4085, 0.7099], ["N", 0.8714, 0.9102, 0.5455], ["N", 0.868, 0.6342, 0.6544], ["Si", 0.8613, 0.7611, 0.6785], ["N", 0.6314, 0.5017, 0.6864], ["N", 0.7304, 0.5489, 0.9488], ["N", 0.2283, 0.3863, 0.6738], ["N", 0.9857, 0.0573, 0.7528], ["O", 0.1589, 0.8761, 0.6532], ["N", 0.7458, 0.0032, 0.9478], ["O", 0.6304, 0.8371, 0.5268], ["Si", 0.4955, 0.3064, 0.8468], ["N", 0.799, 0.6187, 0.7892], ["O", 0.1287, 0.1313, 0.9864], ["N", 0.2422, 0.7607, 0.5639], ["N", 0.7929, 0.1262, 0.5634], ["Si", 0.636, 0.0377, 0.9191], ["O", 0.9027, 0.1517, 0.6843], ["N", 0.814, 0.5157, 0.7165], ["Si", 0.8157, 0.2103, 0.6554], ["Si", 0.4441, 0.8303, 0.6655], ["Si", 0.4611, 0.2198, 0.7086], ["Si", 0.6939, 0.9458, 0.7623], ["N", 0.1244, 0.5693, 0.5563], ["Si", 0.9532, 0.8138, 0.9233], ["Si", 0.6773, 0.1014, 0.8302], ["N", 0.7508, 0.5606, 0.8672], ["N", 0.1447, 0.6915, 0.4902], ["Si", 0.094, 0.9599, 0.7514], ["Si", 0.2293, 0.5198, 0.694], ["Si", 0.4132, 0.7765, 0.7379], ["Si", 0.7612, 0.9078, 0.5148], ["Si", 0.4889, 0.4743, 0.6949], ["N", 0.366, 0.2755, 0.8268], ["Si", 0.4399, 0.4188, 0.9312], ["O", 0.1664, 0.6371, 0.805], ["O", 0.9679, 0.6977, 0.8994], ["N", 0.6634, 0.2583, 0.4956], ["Si", 0.2268, 0.1406, 0.7216], ["N", 0.1527, 0.9596, 0.8721], ["O", 0.433, 0.2599, 0.5268], ["N", 0.723, 0.7331, 0.6841], ["N", 0.3701, 0.5551, 0.6802], ["N", 0.9945, 0.3074, 0.8683], ["O", 0.6206, 0.1699, 0.9273], ["Si", 0.6045, 0.0259, 0.6754], ["Si", 0.2022, 0.4705, 0.5762], ["O", 0.1426, 0.965, 0.7953], ["N", 0.1591, 0.5761, 0.8792], ["O", 0.7647, 0.317, 0.6775], ["Si", 0.6744, 0.1131, 0.5941], ["N", 0.3223, 0.4338, 0.5531], ["Si", 0.8873, 0.2629, 0.8996], ["Si", 0.9646, 0.3645, 0.5032], ["N", 0.9221, 0.43, 0.9921], ["N", 0.6856, 0.0234, 0.5065], ["N", 0.6092, 0.2043, 0.5632], ["Si", 0.3874, 0.598, 0.6334], ["N", 0.6865, 0.3446, 0.7534], ["Si", 0.162, 0.6691, 0.5889], ["Si", 0.4075, 0.8891, 0.9474], ["O", 0.0822, 0.8432, 0.9344], ["Si", 0.5495, 0.3614, 0.7686], ["Si", 0.0406, 0.8502, 0.6327], ["Si", 0.1223, 0.295, 0.677], ["Si", 0.0532, 0.153, 0.9487], ["Si", 0.3656, 0.5336, 0.7688], ["Si", 0.4874, 0.9589, 0.8069], ["O", 0.9697, 0.0348, 0.8298], ["O", 0.6067, 0.0007, 0.5787], ["N", 0.8442, 0.1404, 0.8925], ["O", 0.0764, 0.2938, 0.5033], ["N", 0.3298, 0.1901, 0.6917], ["O", 0.9781, 0.502, 0.6151], ["Si", 0.575, 0.9691, 0.5341], ["Si", 0.0583, 0.6028, 0.5147], ["O", 0.5513, 0.1328, 0.6959], ["Si", 0.5447, 0.7169, 0.5101], ["N", 0.9007, 0.2645, 0.6142], ["N", 0.3476, 0.5191, 0.9137], ["N", 0.9716, 0.2717, 0.9465], ["Si", 0.3418, 0.3057, 0.6602], ["O", 0.4589, 0.7895, 0.4839], ["Si", 0.7531, 0.874, 0.8708], ["Si", 0.0009, 0.6069, 0.6439], ["N", 0.6676, 0.9506, 0.712], ["Si", 0.9925, 0.9781, 0.5558], ["N", 0.6054, 0.2114, 0.8506], ["O", 0.0462, 0.9369, 0.5954], ["N", 0.1602, 0.1127, 0.4814], ["Si", 0.0183, 0.5886, 0.8812], ["N", 0.6761, 0.8056, 0.7612], ["Si", 0.2529, 0.6056, 0.8386], ["Si", 0.8828, 0.6017, 0.7482], ["N", 0.5151, 0.9418, 0.6534], ["Si", 0.2047, 0.8805, 0.6977], ["O", 0.5474, 0.3916, 0.8148], ["Si", 0.1227, 0.2454, 0.8737], ["Si", 0.8609, 0.0293, 0.9183], ["Si", 0.8022, 0.2876, 0.7801], ["N", 0.6855, 0.004, 0.8702], ["Si", 0.4568, 0.7456, 0.8144], ["N", 0.4672, 0.5165, 0.6091], ["Si", 0.2141, 0.4699, 0.9058], ["O", 0.4217, 0.8684, 0.5531], ["N", 0.4753, 0.4658, 0.7462], ["N", 0.8242, 0.8218, 0.4829], ["Si", 0.594, 0.5876, 0.9485], ["N", 0.9152, 0.7205, 0.7231], ["Si", 0.2571, 0.3727, 0.8279], ["Si", 0.7864, 0.4874, 0.9087], ["N", 0.1202, 0.4043, 0.8053], ["N", 0.0025, 0.4945, 0.493], ["N", 0.8574, 0.3939, 0.808], ["N", 0.1888, 0.0077, 0.7182], ["N", 0.4758, 0.2417, 0.7583], ["O", 0.2686, 0.1664, 0.7659], ["Si", 0.3855, 0.7532, 0.5747], ["N", 0.708, 0.1145, 0.6419], ["O", 0.1416, 0.1602, 0.8377], ["N", 0.8753, 0.9003, 0.8957], ["Si", 0.7015, 0.1556, 0.5265], ["N", 0.1378, 0.4473, 0.9478], ["N", 0.5925, 0.6802, 0.8227], ["N", 0.9619, 0.5329, 0.8419], ["O", 0.8982, 0.3153, 0.5399], ["Si", 0.8284, 0.5277, 0.8254], ["N", 0.0569, 0.7139, 0.6152], ["O", 0.1344, 0.1713, 0.9124], ["N", 0.462, 0.6536, 0.5449], ["Si", 0.6398, 0.2698, 0.8963], ["O", 0.7766, 0.8067, 0.8305], ["N", 0.0097, 0.119, 0.5489], ["N", 0.12, 0.3654, 0.594], ["N", 0.4716, 0.0011, 0.5018], ["Si", 0.3804, 0.1827, 0.7898], ["Si", 0.053, 0.6932, 0.724], ["N", 0.1069, 0.6042, 0.6832], ["N", 0.5147, 0.7616, 0.7031], ["Si", 0.1951, 0.247, 0.6017], ["N", 0.6136, 0.0168, 0.7952], ["N", 0.3315, 0.8264, 0.6993], ["Si", 0.1756, 0.9197, 0.9148], ["N", 0.7914, 0.159, 0.803], ["N", 0.426, 0.7756, 0.9178], ["N", 0.9272, 0.861, 0.6576], ["Si", 0.9911, 0.3973, 0.8289], ["Si", 0.7097, 0.7269, 0.7991], ["Si", 0.8936, 0.0586, 0.7921], ["Si", 0.7461, 0.5948, 0.6808], ["N", 0.2397, 0.5181, 0.744], ["N", 0.658, 0.7858, 0.8924], ["O", 0.8167, 0.9591, 0.7786], ["N", 0.3673, 0.3428, 0.9661], ["N", 0.4651, 0.3404, 0.6804], ["Si", 0.4534, 0.5095, 0.5618], ["O", 0.1382, 0.2008, 0.6407], ["O", 0.9596, 0.6896, 0.5271], ["O", 0.0127, 0.3621, 0.6679], ["Si", 0.3407, 0.292, 0.559], ["N", 0.2637, 0.8739, 0.4901], ["Si", 0.1799, 0.7987, 0.5204], ["O", 0.5274, 0.4768, 0.9613], ["Si", 0.9328, 0.8128, 0.5151], ["O", 0.4101, 0.0662, 0.8093], ["N", 0.5155, 0.3481, 0.8953], ["N", 0.3312, 0.2751, 0.6105], ["N", 0.8927, 0.8062, 0.969], ["O", 0.937, 0.4938, 0.9164], ["N", 0.364, 0.6807, 0.851], ["Si", 0.5621, 0.299, 0.5313], ["N", 0.2773, 0.9467, 0.9469], ["O", 0.433, 0.8529, 0.9918], ["Si", 0.3929, 0.8892, 0.5059], ["Si", 0.9029, 0.2058, 0.5685], ["Si", 0.0013, 0.4151, 0.9517], ["O", 0.2478, 0.5752, 0.6108], ["N", 0.7677, 0.3466, 0.903], ["N", 0.3994, 0.6689, 0.7714], ["Si", 0.4109, 0.6459, 0.8969], ["Si", 0.9741, 0.1707, 0.7244], ["N", 0.5192, 0.959, 0.9245], ["O", 0.545, 0.4316, 0.538], ["N", 0.4854, 0.8688, 0.8454], ["Si", 0.119, 0.179, 0.5228], ["N", 0.5459, 0.6019, 0.9007], ["N", 0.4032, 0.7389, 0.6243], ["Si", 0.6402, 0.6555, 0.8694], ["Si", 0.1328, 0.5275, 0.7779], ["N", 0.2243, 0.2063, 0.5544], ["N", 0.3194, 0.4925, 0.8162], ["Si", 0.6414, 0.8083, 0.7126], ["Si", 0.104, 0.0284, 0.8349], ["O", 0.887, 0.3509, 0.4633], ["Si", 0.5291, 0.8504, 0.8918], ["N", 0.0604, 0.8893, 0.5179]]}, "definitions": "The barrier for holes is the channel's valence edge less the insulator's, and that for electrons is the insulator's conduction edge less the channel's. By our own rule, the glass's valence edge passes over one filled level for every 20 anions, which in oxides usually puts it 0.2 to 0.7 eV under the highest, and with nitrogen can put it further. Its conduction edge passes over up to as many empty levels that are spread over fewer than ten atoms.", "notes_on_the_results": {"why_null": "Most of this design's stacks have no gap, so charge can cross their interfaces and pin the line-up. The mean barriers are left null, as are those of each stack with no gap."}, "run_times": ["r²SCAN and HSE06 on the channel's crystal in our DFT code (8 atoms): 64 s on 16 vCPUs (AMD EPYC).", "melt, quench and vibrations of the glass with PET-MAD, 6 runs (129 atoms): 2,822 to 3,154 s each on 4 vCPUs (AMD EPYC).", "r²SCAN relaxation of the glass in our DFT code, 5 runs (129 atoms): 83 to 142 s each on 16 vCPUs (AMD EPYC, Intel Xeon).", "levels of the glass in our DFT code, once with HSE06 and twice with dielectric-dependent PBE0, 5 runs (129 atoms): 141 to 441 s each on 16 vCPUs (AMD EPYC, Intel Xeon).", "r²SCAN relaxation of the glass in our DFT code, with no result: 363 s on 16 vCPUs (Intel Xeon).", "melt and quench of the insulator on the channel with PET-MAD, 10 runs (293 atoms): 664 to 1,988 s each on 16 vCPUs (AMD EPYC, Intel Xeon).", "r²SCAN relaxation of the stack in our DFT code, 10 runs (293 atoms): 359 to 579 s each on 16 vCPUs (AMD EPYC, Intel Xeon)."]}